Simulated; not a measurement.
{"formula": "Co3Sn2S2", "space_group": "R-3m", "property": "surface energy and work function", "of": {"face": "(0 1 -1 2)", "terminations": ["CoSn2, with S at 1.66 Å beneath it as cut", "S, with 2 Co at 0.23 Å beneath it as cut"]}, "method": {"name": "r²SCAN on a slab", "program": "dft", "known_error": "In our r²SCAN tests on four faces of Fe and Ni, work functions were 0.25 to 1.0 eV too low, and Fe's mean surface energy matched measurement; other magnets' are untested."}, "notes": ["Those differ slightly, which adds to the error of any difference between the runs, and can by itself fail a check.", "The surface stress is rough: in our test on one face of a metal, it went from 0.8 to 1.9 N/m with the mesh and the thickness.", "The moments are sizes, for each element's outermost atoms, however deep those lie. Each is within a sphere whose radius is about 0.4 of its atom's shortest bond, so a change in that bond at the face changes the value by that alone.", "The cut breaks 14.0 Co–Sn (2.66 to 2.68 Å), 7.0 Co–Co (2.68 Å), 3.5 Co–S (2.14 Å) and 3.5 Sn–S (2.86 Å) bonds per nm², besides 10.5 Sn–S (3.17 Å) contacts, for the two new faces together.", "The slab's two sides differ, so its energy and stress are their means, and any pair of numbers is in the order of the terminations.", "The slab is bare and stoichiometric. A learned potential (PET-OMat) chose its cut and starting positions, from which r²SCAN relaxed it, with its middle held. A reconstruction may have been missed, and no other thickness was tried.", "The values leave out spin–orbit coupling.", "The remaining notes are on the crystal's structure and ground state.", "r²SCAN can give a metal moments that are too large, or that the real one lacks, and can choose the wrong order.", "r²SCAN puts the magnetic metals Cr, Fe and Co too low in energy beside many of their compounds, so this crystal's energy above the hull may be too high."], "caution": "Some of these results are doubtful; see the notes after them.", "structure": {"cell": {"a": 5.362, "c": 13.012}, "sites": [["Co", "9d", 0.5, 0, 0.5], ["Sn", "3a", 0, 0, 0], ["Sn", "3b", 0, 0, 0.5], ["S", "6c", 0, 0, 0.2805]], "relaxed_in": "r²SCAN", "starting_structure": "a measured one from the Crystallography Open Database", "slab": {"atoms": 21, "thickness_A": 11.3, "surface_cell": {"a": 5.33, "b": 5.36, "gamma": 90.0}}}, "values": {"mean_surface_energy_J_per_m2": 0.97, "work_function_eV": [4.1, 5.16], "mean_tensile_surface_stress_averaged_over_directions_N_per_m": 0.3, "outer_atoms_move_out_from_slab_middle_A": [{"Sn": -0.03, "Co": 0.01}, {"S": 0.04}], "moment_within_spheres_of_topmost_atoms_μB": [{"Co": 1.48}, {"Co": 0.34}], "their_moment_within_spheres_in_the_crystal_μB": [{"Co": 0.44}, {"Co": 0.44}]}, "ground_state": {"method": "r²SCAN", "program": "dft", "energy_above_hull_meV_per_atom": 20, "magnetic_order": "ferromagnetic", "kind_of_order_is_decided_in_this_method": false}, "notes_on_the_results": {"notes": ["The slab was started in the crystal's magnetic order, and no other was tried, but the spins of some Co atoms near a face turned over.", "The remaining notes are on the crystal's structure and ground state.", "The magnetic order is undecided, since the lowest states are too close to rank with confidence."]}, "run_times": {"this_property": ["The learned potential PET-OMat, first guess at the structure, which DFT may not use (7 atoms): 10 s on 4 vCPUs (AMD EPYC).", "The learned potential PET-OMat, screening and relaxations of candidate slabs, 3 runs (at most 96 atoms): from 51 s (1 face) to 3.1 min (12 faces) on 16 vCPUs (AMD EPYC), summing to 5.0 min.", "r²SCAN relaxation in a fixed cell, 3 runs (spin-polarised, cell with vacuum): from 26 s (21 atoms, 49 k-points, 4 steps) to 2.4 min (42 atoms, 28 k-points, 6 steps) on 16 vCPUs (AMD EPYC), summing to 4.5 min.", "r²SCAN single point, 7 runs (spin-polarised): from 26 s (21 atoms, 121 k-points, cell with vacuum) to 4.3 min (42 atoms, 66 k-points, cell with vacuum) on 16 vCPUs, summing to 13 min.", "r²SCAN single point (7 atoms, 1,815 k-points, spin-polarised): 94 s on 4 vCPUs (Intel Xeon Platinum 8488C).", "r²SCAN relaxation in a fixed cell, with its SCF unconverged (42 atoms, 28 k-points, spin-polarised, cell with vacuum): 16 min on 16 vCPUs (AMD EPYC).", "r²SCAN relaxation in a fixed cell (42 atoms, 28 k-points, spin-polarised, cell with vacuum, 5 steps): 5.5 min on one H100 GPU.", "r²SCAN relaxation in a fixed cell (21 atoms, 49 k-points, spin-polarised, cell with vacuum, 8 steps): 13 min on 16 vCPUs (AMD EPYC).", "r²SCAN single point, 2 runs (spin-polarised, cell with vacuum): 4.8 min (21 atoms, 121 k-points) and 45 min (42 atoms, 66 k-points) on 16 vCPUs.", "Together these used 27 vCPU-hours and 5.5 min of an H100.", "These runs were for 5 cuts of its faces together."]}}